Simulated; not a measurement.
{"formula": "CaBePF", "space_group": "P4/nmm", "property": "relaxed structure and formation energy", "method": {"name": "r²SCAN", "program": "dft", "known_error": "On compounds other than oxides and halides in our tests, it missed measured formation enthalpies by 0.06 eV per atom and volumes by 1.6% on average. Its competing phases and elements may have used any of our builds. Put on one zero, their energies agreed within 0.13 meV per atom in nine of ten, but about one magnetic run in fifty ended in another state."}, "notes": ["A learned potential took the relaxation's first steps, and DFT finished it. No distortion of lower symmetry was looked for, except any that an order of spins or orbitals brings, so the crystal may be unstable against one.", "The hull is built from a list of measured and predicted phases of these elements, in the same method. Most of those were relaxed by a learned potential and then loosely by DFT, which in a few left the potential's cell as it was.", "The formation energy is relative to fcc Ca, hcp Be, black P (measured enthalpies usually start from red P or else from white P, which lies higher) and F₂ molecules.", "Our list of phases has no other structure of this formula, so none was compared.", "The gap in r²SCAN is typically 20 to 30% too narrow, by our tests."], "structure": {"origin_choice": 2, "cell": {"a": 3.708, "c": 8.479}, "sites": [["Ca", "2c", 0.25, 0.25, 0.3395], ["Be", "2a", 0.75, 0.25, 0], ["P", "2c", 0.25, 0.25, 0.8508], ["F", "2b", 0.75, 0.25, 0.5]], "relaxed_in": "r²SCAN", "before_relaxation": {"source": "a calculated one from the Alexandria database", "space_group": "P4/nmm", "origin_choice": 2, "cell": {"a": 3.725, "c": 8.531}, "sites": [["Ca", "2c", 0.25, 0.25, 0.3373], ["Be", "2a", 0.75, 0.25, 0], ["P", "2c", 0.25, 0.25, 0.8519], ["F", "2b", 0.75, 0.25, 0.5]]}}, "values": {"formation_energy_eV_per_atom": -2.137, "energy_above_hull_meV_per_atom": 0, "cohesive_energy_eV_per_atom": 4.67, "band_gap_eV": 1.71, "gap_is_direct": true, "least_direct_gap_eV": 1.71, "density_g_per_cm3": 2.82, "volume_Å3_per_atom": 14.57, "magnetic_order": "none", "dimensions_of_bonding": 3, "is_polar": false, "nearest_neighbours_Å": {"Be–P": 2.24, "Ca–F": 2.3}, "neighbours": {"Ca": "4 F at 2.30 Å and 4 P at 3.08 Å [CaF₄P₄ square antiprism]", "Be": "4 P at 2.24 Å [BeP₄ tetrahedron]", "P": "4 Be at 2.24 Å and 4 Ca at 3.08 Å", "F": "4 Ca at 2.30 Å"}, "shortest_distances_of_other_pairs_Å": {"Be–Be": 2.62, "Ca–Be": 3.42, "Ca–Ca": 3.71}, "lowest_mixture_of_other_formulas": [{"formula": "CaBe2P2", "space_group": "P-3m1", "share_of_atoms": 0.625, "formation_energy_eV_per_atom": -0.86, "structure_is_from": "the Materials Project"}, {"formula": "CaF2", "space_group": "Fm-3m", "share_of_atoms": 0.375, "formation_energy_eV_per_atom": -4.245, "structure_is_from": "the Materials Project"}], "energy_above_that_mixture_meV_per_atom": -8}, "notes_on_the_results": {"notes": ["Through its 4 P and 4 F, Ca shares faces with 4 Ca, edges with 4 Ca and 4 Be, and corners with 4 Ca and 8 Be. Through its 4 P, Be shares edges with 4 Ca and 4 Be, and corners with 8 Ca and 4 Be (Be–P–Be 111°).", "The relaxed crystal is itself among the listed phases, one from Alexandria.", "No moments survive from a start with parallel spins.", "The band gap is direct, at Γ."]}, "run_times": {"relaxation_and_ground_state": ["The learned potential PET-MAD, first guess at the structure, which DFT may not use (8 atoms): 14 s on 4 vCPUs (AMD EPYC).", "r²SCAN single point, 2 runs (8 atoms): 6 s (72 k-points, spin-polarised) and 8 s (294 k-points) on 4 vCPUs (Intel Xeon).", "r²SCAN relaxation (8 atoms, 72 k-points, 6 steps): 9 s on 4 vCPUs (Intel Xeon).", "r²SCAN single point with band energies, 6 runs (8 atoms, 72 k-points): from 4 s (bands at 6 k-points) to 11 s (bands at 69 k-points) on 4 vCPUs (Intel Xeon), summing to 35 s.", "Together these used 4.8 vCPU-minutes."]}}